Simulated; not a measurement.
{"formula": "Ba5PtSe4", "space_group": "I4/mmm", "property": "lattice thermal conductivity", "of": {"temperature_K": 600}, "method": {"name": "the phonons' Boltzmann equation with three-phonon, four-phonon and isotope scattering, and wave-like tunnelling between branches, on forces from r²SCAN+rVV10", "program": "The DFT code, phono3py 4.13 and FourPhonon 1.3, with our own scripts for the force constants", "known_error": "In our test of r²SCAN near 300 K on 44 crystals that are bonded in three dimensions, it lay typically 13% above single crystals' measured values and 50% above polycrystals', and one in ten was off by a factor of 2."}, "notes": ["The crystal is taken as perfectly ordered, and any mixing of its elements on one kind of site, as in a solid solution, would usually lower the conductivity, and greatly if their masses differ widely.", "The conductivity is a mean over directions, for the perfect lattice as it is at 0 K, whether or not that survives to this temperature.", "The force constants were fitted to the forces in 82 randomly displaced supercells, with Born charges found by perturbation theory with r²SCAN.", "The strongest bonds set the cubic forces' share, which says little of a loosely held atom.", "The carriers' medians are weighted by the heat that each mode carries, and that of the free path needn't be the product of the other two. These medians follow whichever modes still carry the heat, so more scattering can raise them.", "Branches are counted from the lowest at each wavevector.", "The phonons' mesh has 1,014 wavevectors, and a listed mode's share of the heat is that of all its equivalent wavevectors together. The modes nearest Γ also stand for the longer waves that the mesh misses, so their shares, and those of the lowest frequencies, depend on the mesh. The four-phonon rates are sampled at random, so the lifetime and share of a mode that is scattered mostly that way can be far off.", "Tunnelling between branches is in the conductivity, and is left out of the shares of the heat and of the medians.", "An element's sites are numbered in the order in which the structure lists them.", "Wavevectors q are in the reciprocal axes of the conventional cell.", "The values leave out spin–orbit coupling.", "The remaining notes are on the crystal's structure and ground state.", "The gap in r²SCAN+rVV10 is typically 20 to 30% too narrow, by our tests.", "With spin–orbit coupling a gap in r²SCAN+rVV10 is usually too narrow, so it needn't be nearer the real one than the gap without."], "structure": {"cell": {"a": 4.64, "c": 32.767}, "sites": [["Ba", "2a", 0, 0, 0], ["Ba", "4e", 0, 0, 0.1997], ["Ba", "4e", 0, 0, 0.4022], ["Pt", "2b", 0, 0, 0.5], ["Se", "4e", 0, 0, 0.0994], ["Se", "4e", 0, 0, 0.3009]], "relaxed_in": "r²SCAN+rVV10", "starting_structure": "a calculated one from the Alexandria database"}, "values": {"conductivity_W_per_m_K": 1.8, "conductivity_by_axis_W_per_m_K": {"a": 2.2, "b": 2.2, "c": 1.1}, "isotopically_pure_conductivity_W_per_m_K": 1.8, "conductivity_in_100_nm_grains_W_per_m_K": 1.5, "conductivity_by_axis_within_one_100_nm_grain_W_per_m_K": {"a": 1.8, "b": 1.8, "c": 0.89}, "frequency_below_which_heat_is_carried_in_100_nm_grains_cm-1": {"50%": 54, "90%": 99}, "percent_of_heat_by_the_lowest_three_branches_in_100_nm_grains": 33, "lattice_thermal_diffusivity_mm2_per_s": 1.6, "isochoric_heat_capacity_MJ_per_m3_K": 1.17, "heat_carriers": {"median_free_path_nm": 11, "median_speed_km_per_s": 1.5, "median_lifetime_ps": 6.9, "percent_of_heat_capacity_that_carries_half_the_heat": 4.9}, "frequency_below_which_heat_is_carried_cm-1": {"50%": 48, "90%": 97}, "percent_of_heat_by_frequency_cm-1": {"0 to 20": 17, "20 to 40": 23, "40 to 60": 24, "60 to 80": 15, "80 to 100": 13, "100 to 120": 4, "over 120": 4}, "percent_of_heat_by_branch": {"1": 18, "2": 14, "3": 10, "4": 5, "5": 7, "6": 4, "7 to 30": 42}, "modes_that_carry_the_most_heat": [{"branch": 1, "at": "q = (1/13, 0, 0)", "equivalent_wavevectors": 4, "frequency_cm-1": 9, "speed_km_per_s": 1.6, "lifetime_ps": 160, "percent_of_heat": 2.7}, {"branch": 3, "at": "q = (1/13, 0, 1/3)", "equivalent_wavevectors": 8, "frequency_cm-1": 21, "speed_km_per_s": 2.9, "lifetime_ps": 31, "percent_of_heat": 2.5}, {"branch": 1, "at": "q = (1/13, 1/13, 1/3)", "equivalent_wavevectors": 8, "frequency_cm-1": 13, "speed_km_per_s": 1.5, "lifetime_ps": 89, "percent_of_heat": 1.6}, {"branch": 3, "at": "q = (1/13, 0, 0)", "equivalent_wavevectors": 4, "frequency_cm-1": 19, "speed_km_per_s": 3.1, "lifetime_ps": 23, "percent_of_heat": 1.3}, {"branch": 2, "at": "q = (1/13, 1/13, 0)", "equivalent_wavevectors": 4, "frequency_cm-1": 13, "speed_km_per_s": 1.6, "lifetime_ps": 110, "percent_of_heat": 1.2}, {"branch": 1, "at": "q = (0, 0, 1/3)", "equivalent_wavevectors": 2, "frequency_cm-1": 6, "speed_km_per_s": 1.6, "lifetime_ps": 270, "percent_of_heat": 1.1}, {"branch": 2, "at": "q = (0, 0, 1/3)", "equivalent_wavevectors": 2, "frequency_cm-1": 6, "speed_km_per_s": 1.6, "lifetime_ps": 270, "percent_of_heat": 1.1}, {"branch": 1, "at": "q = (1/13, 1/13, 0)", "equivalent_wavevectors": 4, "frequency_cm-1": 12, "speed_km_per_s": 1.5, "lifetime_ps": 100, "percent_of_heat": 1.0}], "heat_capacity_weighted_anharmonic_linewidth_percent_of_frequency": 3.2, "that_linewidth_without_four_phonon_scattering_percent": 1.4, "cubic_forces_at_classical_thermal_displacements_percent_of_harmonic": 28, "four_phonon_percent_of_heat_carrying_phonons_scattering": 24, "tunnelling_percent_of_conductivity": 9}, "ground_state": {"method": "r²SCAN+rVV10", "program": "dft", "energy_above_hull_meV_per_atom": 42, "magnetic_order": "none"}, "notes_on_the_results": {"notes": ["The conductivity would be 43% higher without four-phonon scattering, and 1% lower in the relaxation-time approximation.", "Our own correction for the longest sound waves, which phono3py's mesh samples poorly, gives 5% of the conductivity.", "The grains' walls are taken to scatter every phonon. The conductivity in grains includes 0.16 W/(m K) of tunnelling, which was calculated again with the walls' scattering added to the modes' widths. The values by axis within one grain include tunnelling.", "Tunnelling isn't calculated again for the mean values without four-phonon scattering and with one isotope of each element, but is held at 0.16 W/(m K).", "By the fitted force constants, the lowest optical mode at Γ is 27 cm⁻¹, moving the atoms mostly perpendicular to c, with 50% of its kinetic energy on Ba (27% on Ba2 and 23% on Ba1), 35% on Pt and 15% on Se (15% on Se2); and the lowest mode of the waves that double the cell, at the zone-boundary point q = (0, 0, 1), is 15 cm⁻¹, moving the atoms mostly perpendicular to c, with 50% of its kinetic energy on Ba (24% on Ba1 and 23% on Ba3), 35% on Pt and 15% on Se (13% on Se1). Under 40 cm⁻¹ the fit can be off by tens of cm⁻¹, and can hide a weak instability. A mode can be low because its atoms are heavy, so these shares needn't show which atom is held most loosely.", "A separate calculation of its harmonic spectrum, by frozen waves, found no imaginary mode at its own wavevectors."]}, "run_times": {"this_property": ["Drawing of randomly displaced supercells: 1 s on 4 vCPUs (AMD EPYC).", "r²SCAN+rVV10 single point, 86 runs: from 5 s (30 atoms, 6 k-points) to 41 s (50 atoms, 18 k-points) on 16 vCPUs (AMD EPYC), summing to 17 min.", "r²SCAN DFPT permittivity and Born charges with their ground state (10 atoms, 49 k-points, 200-point k-mesh for the density and further k-points of its own for the field's response): 43 s on 16 vCPUs (AMD EPYC).", "phono3py and FourPhonon, phonon Boltzmann transport with three-phonon scattering and randomly sampled four-phonon processes, after a fit of force constants to given forces (10 atoms, 1,014 three-phonon q-points): 3.6 min on 16 vCPUs (AMD EPYC).", "Together these used 5.8 vCPU-hours."]}}